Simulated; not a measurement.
{"step": "AlHI2* → AlI2* + H*", "face": "Mo(110)", "about": "Part of a network of reactions for the thermal atomic layer deposition of Mo on itself. The slab was cut from the crystal at rev-vdW-DF2's lattice (a = 3.149 Å), and is 6.7 Å thick, with its lowest 50% of atoms held. In rev-vdW-DF2's tests of this slab with Cl, CO and an adatom, a finer k-mesh than the energies' moved an energy of adsorption by up to 0.03 eV (1.5%), a wider cell (where the site was the same) by 0.02 eV (0.8%), and more held layers by 0.02 eV (0.9%), where the percentages are of those energies' mean size. ", "method": "Plane-wave PAW DFT in our DFT code. rev-vdW-DF2 made the structures and vibrations, from starts that learned potentials proposed, and r²SCAN+rVV10, optB88-vdW and RPBE are single points on those structures. optB88-vdW is close kin to rev-vdW-DF2, so their agreement shows little, and RPBE has no dispersion, so it binds large fragments too weakly. A star marks what is adsorbed. Each fragment is alone in its cell on a clean face, where a film that grows is crowded and rough. Energies are electronic, with no zero-point energy unless they say so. The slab is Mo64, with its lowest 32 atoms held, in a cell of 1.12 nm² by 22.5 Å, with a dipole correction. Its k-mesh is 2×2 shifted for structures and 3×3 for energies, which are extrapolated from a Gaussian smearing of 0.2 eV. Each energy had a search for lower electronic states. rev-vdW-DF2's also tested for a magnet, and the other methods have spin only where it found one. Wavenumbers are with the slab held still, so by the reduced mass the stretch of a bond to one of its atoms is too low, by up to about half where that atom is much the lighter. Reactants and products are each at their lowest found, and apart, from runs that aren't among those timed here. Free molecules and solids were relaxed in rev-vdW-DF2 too, in cells and meshes of their own, and each method has one cutoff for them and the slab. Atoms count as bonded within 1.22 times the sum of their covalent radii plus 0.1 Å, and hollows of different stacking aren't told apart.", "search": "The learned potential PET-MAD began 18 scans and 40 guesses with the bonds half made, and refined the lowest, which it also tried at 24 other places. Another learned potential climbed from 32 copies of the lowest tops. DFT tried 1 of the lowest paths, and a lower one may exist. Moves between sites and conformers are taken to be faster than the step. One calculator jumped between all these structures, which is the likely cause of any warning on its trajectory's energy.", "known_errors": ["Against 15 barriers of small molecules on Ru, Rh, Ir and NiAl, derived from measurements (three are those of functionals that match molecular beams, one of them RPBE), the mean absolute error was 0.41 eV (46% of the mean size) in rev-vdW-DF2, 0.50 (55%) in r²SCAN+rVV10, 0.35 (39%) in optB88-vdW and 0.16 (18%) in RPBE. On average rev-vdW-DF2 put the 7 from the gas 0.56 eV (77%) too low, the 5 splittings on the surface 0.29 eV (31%) too low and the 3 recombinations 0.28 eV (22%) too high. In rev-vdW-DF2, 29 differences between them of over 0.2 eV (0.87 on average) were 58% off, and 86% had the right sign. So rev-vdW-DF2 missed our pass mark (0.2 eV and 25%, with differences under 50% off and 85% right in sign). RPBE met it. Trends between faces are barely tested. No measured case had a halogen, a precursor or a large ligand, or was on Mo or a silicide.", "In all 26 whole reactions that were checked against tabulated enthalpies (of metal halides, carbonyls and RuO₄), all four methods put the way from the gaseous precursor to the film too far uphill, by a mean 1.6 to 1.9 eV a molecule (47% to 57% of the mean size). Their spread doesn't show this error, and how it's shared among the steps is unknown.", "A random 162 steps were searched again on PET-MAD alone, about three times as hard and from another seed. In rev-vdW-DF2 its top was over 0.1 eV lower (about 14% of a typical barrier) in 24, and that much higher in 11. Only 10 of the lower ones were converged saddles that lead to the products, and those were at most 0.5 eV lower.", "As a test of the program alone, VASP made r²SCAN+rVV10 single points on the same structures for 1099 steps of smaller fragments without spin. Its barriers differed from our DFT code's by a mean 0.004 eV (0.6% of their mean size), and by at most 0.03."], "outcome": "On the lowest proposed path DFT found no saddle, and its start relaxed straight to the products. The top is no stationary point: DFT relaxed it with its reacting coordinates held where PET-MAD's path was highest, and with springs on any other bond within the adsorbate that was about to part.", "in_rev-vdW-DF2": {"apart": {"AlHI2*": "Al to 3 Mo; I to 3 Mo (×2)", "H*": "H to 3 Mo"}, "along_the_path": {"top": {"eV_against_the_top_on_the_structures_mesh": 0.0, "parting_Al1–H2_Å": 2.07, "bonded": "Al to 3 Mo; H to 1 Mo; I to 3 Mo (×2)"}, "after": {"eV_against_the_top_on_the_structures_mesh": -0.84, "parting_Al1–H2_Å": 2.59, "bonded": "Al to 4 Mo; H to 3 Mo; I to 3 Mo; I to 4 Mo"}}, "at_the_top": {"bonds_to_the_slab_Å": {"Al1–Mo(s)": [2.64, 2.73, 2.81], "H2–Mo(s)": [1.85], "I3–Mo(s)": [2.82, 2.85, 2.98], "I4–Mo(s)": [2.83, 2.86, 2.96]}, "own_bonds_Å": {"Al1–I3": 3.12, "Al1–I4": 3.13}, "bader_charge_e": -0.68, "bader_charges_e": {"Al1": 0.69, "H2": -0.5, "I3": -0.43, "I4": -0.43}, "work_function_eV": {"clean": 4.84, "with_it": 4.32}, "d_band_centre_of_the_bonded_atoms_when_clean_eV": -0.21, "largest_move_of_a_slab_atom_Å": 0.12, "wavenumbers_cm-1": "412i 38 49 67 70 111 116 145 156 221 506 1412", "structure_Å": "Al1 0.00 0.00 2.18; H2 -1.00 -1.73 1.65; I3 -1.03 2.94 2.33; I4 2.61 -1.71 2.35; Mo(s) -1.37 -0.83 0.08; Mo(s) 0.56 1.79 0.09; Mo(s) 1.45 -0.70 -0.02; Mo(s) -2.24 1.78 0.02; Mo(s) -0.39 4.40 0.00; Mo(s) 2.37 -3.35 0.02; Mo(s) 4.20 -0.79 0.04"}}, "notes": ["AlI2* has no energy, as it relaxed to Al* + 2 I*.", "Past the top further bonds part, to give Al* + H* + 2 I*, so the path doesn't end at the equation's products, and any backward rate follows only from detailed balance.", "No barrier was sought between the gas and its adsorbed state."], "run_times": ["a search for a fragment's poses with the learned potential PET-MAD (68 atoms): 313 s on 16 vCPUs (AMD EPYC).", "a search for a step's saddles with the learned potential PET-MAD (68 atoms): 1,327 s on 16 vCPUs (Intel Xeon).", "rev-vdW-DF2 search for a saddle and its ends in our DFT code, with the learned potential PET-MAD choosing the steps (68 atoms): 1,358 s on 16 vCPUs (Intel Xeon).", "rev-vdW-DF2 relaxation of a slab in our DFT code (64 atoms): 29 s on 16 vCPUs (AMD EPYC).", "rev-vdW-DF2 single point on a slab in our DFT code, with a search for lower electronic states, 3 runs (64 to 68 atoms): 19 to 469 s each on 16 vCPUs (AMD EPYC, Intel Xeon).", "r²SCAN+rVV10 single point on a slab in our DFT code, with a search for lower electronic states, 2 runs (64 to 68 atoms): 123 to 378 s each on 16 vCPUs (AMD EPYC, Intel Xeon).", "optB88-vdW single point on a slab in our DFT code, with a search for lower electronic states, 2 runs (64 to 68 atoms): 37 to 74 s each on 16 vCPUs (AMD EPYC, Intel Xeon).", "RPBE single point on a slab in our DFT code, with a search for lower electronic states, 2 runs (64 to 68 atoms): 32 to 163 s each on 16 vCPUs (AMD EPYC, Intel Xeon).", "searches for saddles and their ends with a learned potential, and not DFT (68 atoms): 25 s on one shared H100.", "rev-vdW-DF2 relaxation of a held top in our DFT code, with the learned potential PET-MAD choosing the steps (68 atoms): 313 s on 16 vCPUs (Intel Xeon).", "rev-vdW-DF2 force constants of an adsorbate by finite differences in our DFT code (68 atoms): 291 s on 16 vCPUs (AMD EPYC)."]}